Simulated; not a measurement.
{"formula": "Ag3Zn2Al", "space_group": "Cmmm", "property": "relaxed structure and formation energy", "method": {"name": "r²SCAN", "program": "dft", "known_error": "On alloys and other crystals with few anions or none in our tests, it missed measured formation enthalpies by 0.05 eV per atom and volumes by 1.5% on average. Its competing phases and elements may have used any of our builds. Put on one zero, their energies agreed within 0.13 meV per atom in nine of ten, but about one magnetic run in fifty ended in another state."}, "notes": ["The hull is built from a list of measured and predicted phases of these elements, in the same method. Most of those were relaxed by a learned potential and then loosely by DFT, which in a few left the potential's cell as it was.", "In our tests the cohesive energies of 22 transition metals missed by 0.4 eV per atom on average, and a compound carries its elements' errors in proportion.", "The states at the Fermi level are averaged over about 0.1 eV.", "A label such as Ag1 counts that element's sites, in the structure's order.", "The formation energy is relative to fcc Ag, hcp Zn and fcc Al."], "values": {"formation_energy_eV_per_atom": -0.029, "energy_above_hull_meV_per_atom": 23, "cohesive_energy_eV_per_atom": 2.55, "band_gap_eV": 0.0, "states_at_fermi_level_per_eV_per_atom": 0.2, "unenhanced_sommerfeld_coefficient_mJ_per_K2_per_mol_of_atoms": 0.47, "density_g_per_cm3": 8.5, "volume_Å3_per_atom": 15.66, "magnetic_order": "none", "dimensions_of_bonding": 3, "is_polar": false, "nearest_neighbours_Å": {"Ag–Zn": 2.72, "Ag–Al": 2.74}, "neighbours": {"Ag1": "6 Zn (2 at 2.72 and 4 at 2.73 Å), 2 Al at 2.74 Å and 4 Ag at 3.12 Å", "Ag2": "5 Zn (3 at 2.72, 1 at 2.73 and 1 at 2.74 Å), 3 Al at 2.74 Å and 6 Ag (4 at 3.12, 1 at 3.18 and 1 at 3.27 Å)", "Zn1": "8 Ag (4 at 2.72 and 4 at 2.73 Å) and 4 Zn at 3.11 Å", "Zn2": "8 Ag (4 at 2.73 and 4 at 2.74 Å) and 4 Al at 3.12 Å", "Zn3": "8 Ag (6 at 2.72 and 2 at 2.73 Å) and 4 Zn (2 at 3.11 and 2 at 3.14 Å)", "Al": "8 Ag at 2.74 Å, 2 Al at 3.10 Å and 2 Zn at 3.12 Å"}, "lowest_mixture_of_other_formulas": [{"formula": "AgZn2", "space_group": "Fd-3m", "share_of_atoms": 0.5, "formation_energy_eV_per_atom": -0.048, "structure_is_by_analogy": true}, {"formula": "Ag3Al", "space_group": "R3", "share_of_atoms": 0.333, "formation_energy_eV_per_atom": -0.064, "structure_is_from": "the Materials Project"}, {"formula": "AgAl", "space_group": "Pmmn", "share_of_atoms": 0.167, "formation_energy_eV_per_atom": -0.043, "structure_is_from": "Alexandria"}], "energy_above_that_mixture_meV_per_atom": 23}, "structure": {"cell": {"a": 4.407, "b": 13.229, "c": 6.448}, "sites": [["Ag", "4k", 0, 0, 0.2505], ["Ag", "8n", 0, 0.3334, 0.2466], ["Zn", "2b", 0.5, 0, 0], ["Zn", "2c", 0.5, 0, 0.5], ["Zn", "4i", 0, 0.1654, 0], ["Al", "4j", 0, 0.1674, 0.5]], "relaxed_in": "r²SCAN", "before_relaxation": {"source": "a calculated one from the Alexandria database", "space_group": "Cmmm", "cell": {"a": 4.23, "b": 12.567, "c": 7.355}, "sites": [["Ag", "4k", 0, 0, 0.2492], ["Ag", "8n", 0, 0.3331, 0.2519], ["Zn", "2b", 0.5, 0, 0], ["Zn", "2c", 0.5, 0, 0.5], ["Zn", "4i", 0, 0.1679, 0], ["Al", "4j", 0, 0.165, 0.5]]}}, "notes_on_the_results": {"notes": ["DFT reaches this structure both by itself and after a learned potential has taken the relaxation's first steps. No distortion of lower symmetry was looked for, except any that an order of spins or orbitals brings, so the crystal may be unstable against one.", "Another structure of this formula, one from Alexandria in space group P4/mmm, lies 6 meV per atom above the crystal.", "No lower state came from starting with parallel spins."]}, "run_times": {"relaxation_and_ground_state": ["The learned potential PET-MAD, first guess at the structure, which DFT may not use (12 atoms): 18 s on 4 vCPUs (AMD EPYC).", "r²SCAN single point, 8 runs (12 atoms): from 11 s (162 k-points, light settings) to 30 s (162 k-points, spin-polarised, light settings) on 4 vCPUs (Intel Xeon), summing to 2.7 min.", "r²SCAN single point, 2 runs (12 atoms, 480 k-points): 7 to 14 s each on 16 vCPUs (Intel Xeon).", "r²SCAN relaxation, 5 runs (12 atoms): from 4 s (192 k-points, 2 steps) to 23 s (192 k-points, 10 steps) on 16 vCPUs, summing to 73 s.", "r²SCAN relaxation (12 atoms, 96 k-points, 4 steps): 18 s on 4 vCPUs (Intel Xeon).", "r²SCAN single point with band energies (12 atoms, 216 k-points, bands at 214 k-points): 24 s on 16 vCPUs (AMD EPYC).", "Together these used 45 vCPU-minutes."]}}